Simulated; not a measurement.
{"formula": "Y5Sc4In4", "space_group": "I4/m", "property": "magnetic ground state among collinear orders", "method": {"name": "r²SCAN", "program": "dft", "known_error": "On metals with no moment on V to Ni or in an f shell in our tests, it told rightly whether a magnet has a net moment or is an antiferromagnet in 4 of 7, gave moments to 7 of 18 that have no magnetic order, and made weak magnets' moments several times too large. Its competing phases and elements may have used any of our builds. Put on one zero, their energies agreed within 0.13 meV per atom in nine of ten, but about one magnetic run in fifty ended in another state."}, "structure": {"cell": {"a": 12.253, "c": 4.751}, "sites": [["Y", "2a", 0, 0, 0], ["Y", "8h", 0.3061, 0.3848, 0], ["Sc", "8h", 0.0996, 0.5796, 0], ["In", "8h", 0.0762, 0.2479, 0]], "relaxed_in": "r²SCAN", "starting_structure": "a calculated one from the Alexandria database"}, "values": {"magnetic_order": "none", "kind_of_order_is_decided_in_this_method": true, "net_moment_μB_per_formula_unit": 0.0}, "ground_state": {"method": "r²SCAN", "program": "dft", "energy_above_hull_meV_per_atom": 38}, "notes_on_the_results": {"notes": ["No lower state came from starting with parallel or opposed spins. The first, coarse run had moments, which died in the relaxation."]}}